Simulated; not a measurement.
{"formula": "Y2PdPt9", "space_group": "P4/mmm", "property": "Bader charges", "method": {"name": "r²SCAN, with Bader's analysis of the density", "program": "our DFT code", "known_error": "In our tests on over 100 crystals, our DFT code's and VASP's mean charges of an element differed by 0.01 e in the median, and by about 0.3 e at most, in perchlorates, where our DFT code's match a calculation with all the electrons."}, "notes": ["Sites are numbered by element in the order of the structure's list, and are given only where an element's atoms differ by 0.05 e or more.", "A Bader charge is not an oxidation state: in a salt it's usually smaller, and in an alloy it also counts how the atoms share the space.", "Our own script averages the atoms' charges, and gives any maximum of the density on a bond between two like atoms of a non-metal or metalloid to those atoms.", "Electrons between the atoms, as in an electride, count as an atom's unless the density has a maximum there.", "The values leave out spin–orbit coupling."], "structure": {"cell": {"a": 4.039, "c": 12.17}, "sites": [["Y", "2g", 0, 0, 0.329], ["Pd", "1a", 0, 0, 0], ["Pt", "1c", 0.5, 0.5, 0], ["Pt", "2e", 0, 0.5, 0.5], ["Pt", "2h", 0.5, 0.5, 0.3295], ["Pt", "4i", 0, 0.5, 0.1585]], "relaxed_in": "r²SCAN", "starting_structure": "a calculated one from the Alexandria database"}, "values": {"mean_charges_e": {"Y": 1.8, "Pd": 0.17, "Pt": -0.42}, "charges_of_unlike_sites_e": {"Pt1": -0.1, "Pt2": -0.57, "Pt3": -0.58, "Pt4": -0.34}, "mean_basin_volumes_Å3": {"Y": 12.0, "Pd": 14.0, "Pt": 17.8}}, "ground_state": {"method": "r²SCAN", "program": "our DFT code", "energy_above_hull_meV_per_atom": 56, "magnetic_order": "none"}, "run_times": {"this_property": ["Our DFT code, r²SCAN single point with Bader charges (12 atoms, 432 k-points): 37 s on 4 vCPUs (Intel Xeon)."]}}